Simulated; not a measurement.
{"formula": "Mg9Si5", "space_group": "P6_3/m", "property": "surface energy and work function", "of": {"face": "(0 0 0 1)", "termination": "Mg3Si, with Si at 0.20 Å beneath it as cut"}, "method": {"name": "r²SCAN on a slab", "program": "dft", "known_error": "In our r²SCAN tests, work functions were 0.2 eV too low on average and up to 0.7 (37 faces of 16 crystals), and five elements' mean surface energies within 21% of measurement; compounds' are untested."}, "notes": ["The surface stress is rough: in our test on one face of a metal, it went from 0.8 to 1.9 N/m with the mesh and the thickness.", "The cut breaks 20.4 Mg–Mg (3.01 to 3.34 Å), 13.6 Mg–Si (2.77 Å) and 2.3 Si–Si (2.48 Å) bonds per nm², for the two new faces together.", "The slab is bare and stoichiometric. A learned potential (PET-OMat) chose its cut and starting positions, from which r²SCAN relaxed it, with its middle held. A reconstruction may have been missed, and no other thickness was tried."], "caution": "Some of these results are doubtful; see the notes after them.", "structure": {"cell": {"a": 7.141, "c": 12.287}, "sites": [["Mg", "6h", 0.3459, 0.0719, 0.25], ["Mg", "12i", 0.0843, 0.679, 0.0831], ["Si", "2c", "1/3", "2/3", 0.25], ["Si", "4e", 0, 0, 0.1007], ["Si", "4f", "1/3", "2/3", 0.5871]], "relaxed_in": "r²SCAN", "starting_structure": "a calculated one from the Materials Project", "slab": {"atoms": 28, "thickness_A": 12.3, "surface_cell": {"a": 7.14, "b": 7.14, "gamma": 120.0}}}, "values": {"surface_energy_J_per_m2": 1.03, "work_function_eV": null, "tensile_surface_stress_averaged_over_directions_N_per_m": -0.7, "outer_atoms_move_out_from_slab_middle_A": {"Si": 0.01, "Mg": -0.15}}, "ground_state": {"method": "r²SCAN", "program": "dft", "energy_above_hull_meV_per_atom": 70, "magnetic_order": "none"}, "notes_on_the_results": {"notes": ["The crystal has next to no gap, but the slab has one of 0.38 eV, and its Fermi level is taken at the middle of that. So its levels are unreliable, and aren't given as values.", "Another cut of this face gives 0.98 J/m², as the mean of its two sides.", "Another cut of this face gives 0.99 J/m², as the mean of its two sides.", "The remaining notes are on the crystal's structure and ground state.", "Learned potentials relaxed some other structures of this formula and put them higher, and DFT didn't calculate them, so one may still be lower.", "In r²SCAN, a gap as narrow as this crystal's is often half the real one, or less."]}, "run_times": {"this_property": ["The learned potential PET-OMat, first guess at the structure, which DFT may not use (28 atoms): 12 s on 4 vCPUs (AMD EPYC).", "The learned potential PET-OMat, screening and relaxations of candidate slabs, 4 runs: from 52 s (at most 128 atoms, 1 face) to 5.4 min (at most 200 atoms, 3 faces) on 16 vCPUs, summing to 14 min.", "r²SCAN relaxation in a fixed cell, 6 runs (cell with vacuum): from 80 s (28 atoms, 36 k-points, 5 steps) to 33 min (112 atoms, 9 k-points, 6 steps) on 16 vCPUs, summing to 56 min.", "r²SCAN single point, 10 runs: from 17 s (28 atoms, 384 k-points) to 12 min (112 atoms, 20 k-points, cell with vacuum) on 16 vCPUs, summing to 28 min.", "r²SCAN single point with band energies, 3 runs (cell with vacuum): from 24 s (28 atoms, 64 k-points, bands at 8 k-points) to 8.7 min (56 atoms, 40 k-points, bands at 17 k-points) on 16 vCPUs (Intel Xeon), summing to 9.8 min.", "Together these used 29 vCPU-hours.", "These runs were for 6 cuts of its faces together."]}}